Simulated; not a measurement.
{"formula": "BaPtAsO6", "space_group": "P312", "property": "relaxed structure and formation energy", "method": {"name": "r²SCAN", "program": "our DFT code", "known_error": "On oxides and halides in our tests, it missed measured formation enthalpies by 0.07 eV per atom and volumes by 1% on average. Its competing phases and elements may have used one too. Put on one zero, their energies agreed within 0.13 meV per atom in nine of ten, but about one magnetic run in fifty ended in another state."}, "notes": ["A learned potential took the relaxation's first steps, and DFT finished it. No distortion of lower symmetry was looked for, except any that an order of spins or orbitals brings, so the crystal may be unstable against one.", "The values with spin–orbit coupling rest on a further run, with no atom moved and the spins started along c. All the others leave it out. In our tests on six compounds, our DFT code and VASP differed by 0.01 eV per atom on average in the coupling's effect on the formation energy.", "The hull is built from a list of measured and predicted phases of these elements, in the same method. Most of those were relaxed by a learned potential and then loosely by DFT, which in a few left the potential's cell as it was.", "In our tests the cohesive energies of 22 transition metals missed by 0.4 eV per atom on average, and a compound carries its elements' errors in proportion.", "The formation energy is relative to bcc Ba, fcc Pt, black As (not its usual form) and O₂ molecules.", "Our list of phases has no other structure of this formula, so none was compared.", "Without a U, r²SCAN can turn an insulating oxide or halide with moments into a metal.", "r²SCAN can give a metal moments that are too large, or that the real one lacks, and can choose the wrong order."], "caution": "Some of these results are doubtful; see the notes after them.", "values": {"formation_energy_eV_per_atom": -1.528, "energy_above_hull_meV_per_atom": 75, "cohesive_energy_eV_per_atom": 4.6, "band_gap_eV": 0.0, "states_at_fermi_level_per_eV_per_atom": 0.14, "unenhanced_sommerfeld_coefficient_mJ_per_K2_per_mol_of_atoms": 0.33, "density_g_per_cm3": 6.4, "volume_Å3_per_atom": 14.52, "magnetic_order": "ferromagnetic", "kind_of_order_is_decided_in_this_method": false, "net_moment_μB_per_formula_unit": 1.0, "formation_energy_with_spin_orbit_eV_per_atom": -1.542, "band_gap_with_spin_orbit_eV": 0.0, "states_at_fermi_level_with_spin_orbit_per_eV_per_atom": 0.13, "dimensions_of_bonding": 3, "is_polar": false, "nearest_neighbours_Å": {"As–O": 1.85, "Pt–O": 1.98, "Ba–O": 2.68}, "neighbours": {"Ba": "6 O at 2.68 Å [BaO₆ octahedron, angles 77 to 105°]", "Pt": "6 O at 1.98 Å [PtO₆ octahedron, angles 76 to 97°]", "As": "6 O at 1.85 Å [AsO₆ octahedron, angles 83 to 97°]", "O": "1 As at 1.85 Å, 1 Pt at 1.98 Å (As–O–Pt 100°) and 1 Ba at 2.68 Å"}, "lowest_mixture_of_other_formulas": [{"formula": "Ba2As2O7", "space_group": "P-1", "share_of_atoms": 0.611, "formation_energy_eV_per_atom": -2.28, "structure_is_from": "the Materials Project"}, {"formula": "PtO2", "space_group": "Pnnm", "share_of_atoms": 0.333, "formation_energy_eV_per_atom": -0.625, "structure_is_from": "the Materials Project"}, {"formula": "O2", "space_group": "C2/m", "share_of_atoms": 0.056, "formation_energy_eV_per_atom": -0.028, "structure_is_from": "the Materials Project"}], "energy_above_that_mixture_meV_per_atom": 75}, "structure": {"cell": {"a": 5.089, "c": 5.825}, "sites": [["Ba", "1a", 0, 0, 0], ["Pt", "1d", "1/3", "2/3", 0.5], ["As", "1f", "2/3", "1/3", 0.5], ["O", "6l", 0.3887, 0.0195, 0.6814]], "relaxed_in": "r²SCAN", "before_relaxation": {"source": "a calculated one from the Alexandria database", "space_group": "P312", "cell": {"a": 5.173, "c": 5.87}, "sites": [["Ba", "1a", 0, 0, 0], ["Pt", "1d", "1/3", "2/3", 0.5], ["As", "1f", "2/3", "1/3", 0.5], ["O", "6l", 0.3893, 0.0189, 0.6834]]}}, "notes_on_the_results": {"notes": ["The states at the Fermi level are averaged over about 0.1 eV. Its bands overlap so little that this average may be what gives it most of them, so they and the Sommerfeld coefficient are only rough.", "Through its 6 O, Ba shares corners with 6 Pt and 6 As. Through its 6 O, Pt shares edges with 3 As, and corners with 6 Ba. Through its 6 O, As shares edges with 3 Pt, and corners with 6 Ba.", "The magnetic order is undecided, since the lowest states are too close to rank with confidence.", "A distortion to a lower symmetry strains the crystal by up to 1.5% and shifts atoms by up to 0.04 Å, which is averaged out in the structure that is given. Before that averaging, Pt has 6 O (2 at 1.95, 2 at 1.99 and 2 at 2.00 Å).", "It has no gap, as the valence and conduction bands overlap, by at least 0.10 eV.", "With spin–orbit coupling any gap is at most 0.05 eV."]}, "run_times": {"relaxation_and_ground_state": ["The learned potential PET-MAD, first guess at the structure, which DFT may not use (9 atoms): 15 s on 4 vCPUs (AMD EPYC).", "Our DFT code, r²SCAN single point, 11 runs (9 atoms): from 10 s (180 k-points, spin-polarised, light settings) to 30 s (324 k-points, spin-polarised, light settings) on 4 vCPUs (AMD EPYC), summing to 3.7 min.", "Our DFT code, r²SCAN single point, 12 runs (spin-polarised): from 7 s (18 atoms, 147 k-points, light settings) to 55 s (36 atoms, 72 k-points, light settings) on 16 vCPUs (AMD EPYC), summing to 4.2 min.", "Our DFT code, r²SCAN relaxation, 8 runs (spin-polarised): from 24 s (9 atoms, 448 k-points, 6 steps) to 3.6 min (36 atoms, 360 k-points, 2 steps) on 16 vCPUs (AMD EPYC), summing to 11 min.", "Our DFT code, r²SCAN single point with band energies, 4 runs (9 atoms, 672 k-points, spin-polarised): from 27 s (bands at 24 k-points) to 62 s (bands at 483 k-points) on 16 vCPUs (AMD EPYC), summing to 2.7 min.", "Our DFT code, r²SCAN single point with density of states (9 atoms, 180 k-points, 1,440-point k-mesh for the density of states, spin-polarised): 26 s on 16 vCPUs (AMD EPYC).", "Our DFT code, r²SCAN+SOC single point with density of states (9 atoms, 180 k-points, 1,440-point k-mesh for the density of states): 3.2 min on 16 vCPUs (AMD EPYC).", "Our DFT code, r²SCAN+SOC single point with band energies (9 atoms, 180 k-points, bands at 19 k-points): 77 s on 16 vCPUs (AMD EPYC).", "Together these used 6.4 vCPU-hours."]}}